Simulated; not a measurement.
{"formula": "GaTiSbO6", "space_group": "P4_2nm", "property": "effective masses", "method": {"name": "r²SCAN without spin–orbit coupling or phonons, as the bare bands' conductivity masses, averaged over each edge's carriers at 300 K", "program": "The DFT code and BoltzTraP2 26.3.1", "known_error": "In our tests against HSE06 with spin–orbit coupling, r²SCAN's mean masses were 8% off for the electrons of 12 semiconductors and 13% off for the holes of nine, which were mostly too light."}, "notes": ["A carrier's mass is the harmonic mean over directions.", "The distance to the next band is the least at one k-point, among the states within 0.1 eV of the edge.", "The remaining notes are on the crystal's structure and ground state.", "The gap in r²SCAN is typically 20 to 30% too narrow, by our tests."], "values": {"electron_mass_mₑ": 1.1, "electron_masses_by_direction_mₑ": {"in the ab plane": 1.9, "along c": 0.61}, "electron_density_of_states_mass_mₑ": 1.3, "effective_density_of_conduction_states_at_300_K_per_cm3": 3.5e+19, "conduction_bottom_at": "Γ", "distance_to_the_next_conduction_band_eV": 0.93, "hole_mass_mₑ": 1.6, "hole_masses_by_direction_mₑ": {"in the ab plane": 1.5, "along c": 2.0}, "hole_density_of_states_mass_mₑ": 1.6, "effective_density_of_valence_states_at_300_K_per_cm3": 4.9e+19, "valence_top_at": "Γ", "distance_to_the_next_valence_band_eV": 0.37}, "structure": {"cell": {"a": 4.601, "c": 9.058}, "sites": [["Ga", "2a", 0, 0, 0], ["Ti", "2a", 0, 0, 0.3315], ["Sb", "2a", 0, 0, 0.6673], ["O", "4c", 0.1945, 0.1945, 0.1687], ["O", "4c", 0.1947, 0.1947, 0.4989], ["O", "4c", 0.197, 0.197, 0.8333]], "relaxed_in": "r²SCAN", "starting_structure": "a calculated one from the Alexandria database"}, "ground_state": {"method": "r²SCAN", "program": "dft", "energy_above_hull_meV_per_atom": 12, "magnetic_order": "none"}, "run_times": {"this_property": ["r²SCAN single point with band energies, 3 runs (18 atoms, 75 k-points): from 10 s (bands at 3 k-points) to 21 s (bands at 40 k-points) on 4 vCPUs (AMD EPYC), summing to 43 s.", "r²SCAN single point with band energies, 4 runs (18 atoms, 75 k-points): from 13 s (bands at 132 k-points) to 21 s (bands at 320 k-points) on 16 vCPUs (AMD EPYC), summing to 71 s.", "BoltzTraP2, band interpolation and Boltzmann transport (18 atoms, 4 bands, 253 irreducible k-points): 10 s on 4 vCPUs (AMD EPYC).", "Together these used 22 vCPU-minutes."]}}